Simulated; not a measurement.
{"defect": "interstitial H", "place": "2.4 Å into the GaAs from interface 2, the lower As-terminated (001) face of GaAs under Al₂O₃", "stack": "Al₂O₃ on As-terminated GaAs(001)", "series": ["interstitial H in a stack of Al₂O₃ on As-terminated GaAs(001), by its depth at interface 2, the lower As-terminated (001) face of GaAs under Al₂O₃"], "model": "The clean cell has 242 atoms and is 11.3 × 11.3 Å in the plane. It repeats 19 Å of GaAs and 12 Å of amorphous Al₂O₃, with no vacuum. The cell is a periodic stack of 19 Å of GaAs(001), at its own r²SCAN lattice in the plane, and 12 Å of amorphous Al₂O₃, of about 3.1 g/cm³. The channel's two faces have 12 As–Al and 4 As–H bonds, and 4 As–As between their own atoms. The film has just enough oxygen to close every shell. The learned potentials NEP89 and PET-MAD melted the film and cooled it over about 110 ps, with restraints that kept the faces' chosen bonds, the layers and a small dipole, and kept it from crystallising. It was chosen from several such quenches for a clean gap and a weak field in the channel, in r²SCAN. r²SCAN made and undid 24 defects in it, to let it settle, and relaxed its atoms and its period. A real interface has many local structures, and this is only one model. Its faces' As was allowed to bond to the film's metal but not to O, which sets a large dipole. Eight As atoms there are threefold. In HSE06 the film's bands, and probably its defects' levels with them, lie 1.0 eV lower against the channel than on a cation-terminated (001) face, and the barrier for electrons is 0.4 eV in place of 1.4. Measured barriers are nearer the latter.", "method": "Plane-wave PAW DFT in our DFT code, with waves that fade out about a cutoff of 510 eV and end at 561, the one k-point (¼, ¼, ¼) and 0.01 eV of Gaussian smearing. The meta-GGA r²SCAN and the screened hybrid HSE06 each relaxed all the atoms, at a fixed lattice. The learned potential PET-MAD, which knows no charge, relaxed 68 starts near this site and proposed 24 forms. Rough neutral single points, and then the relaxed states' orbitals, suggested which charges could be stable with the Fermi level between about -1.6 and 1.8 eV on HSE06's scale below. No charge past ±4 was tried, nor past ±2 in a cell that differs from the clean one only by an O atom or an added H. r²SCAN relaxed the likeliest forms, and some that were built by rule, with the charge +1, 0 or −1. In each charge that it held, it also relaxed any new form among the lowest two that another learned potential found from those forms and 32 or more distortions. That search had two rounds, whose starts and forms are counted together, repeats included. The second had more and other distortions, and handed up to twice as many forms to r²SCAN. HSE06 relaxed the lowest of them and further starts, with the charge +1, 0 or −1. Each charge's lowest state was then solved again, in every functional, with a free spin and a search for lower electronic states. A charge counts only if it stays at the defect. Its periodic images are removed by this study's own solution of Komsa and Pasquarello's model, with a Gaussian charge and a fitted dipole between layers of calculated permittivity, lined up at the far atoms. As a check, HSE06 relaxed each state again in a cell of twice the area, without that search. A layer's band edges are calculated apart, in the same functional on a k-mesh, and lined up by the potential at its inner atoms. They are the bulk material's, and lack a thin layer's confinement, though a monolayer's are those of the lone sheet. A crystal's have r²SCAN's shift from spin–orbit coupling, which nothing else has, and a glass's lie in the tails of its bands. No energy has vibrations or temperature.", "known_errors": "Against 10 measured levels of dangling bonds at Si and SiC under SiO₂, HSE06 was 0.58 eV off on average (28% of the gap). That failed our check, as it did no better between like cases than predicting no change. On Si its +1/0 levels were on average 0.31 eV too low (28%), and its 0/−1 levels 0.13 eV too high (12%). On SiC those of a C adatom over a second-layer C, which may not be the measured centre, were 2.01 eV too high (62%). Against 46 measured levels of main-group defects in bulk crystals, placed in the middle of such stacks' channels, HSE06 gave a value for 43, and was 0.13 eV off on average (7% of the gap). That missed our marks, but beat predicting no change between like cases. Against 24 measured levels of transition metals placed likewise, HSE06 was 0.18 eV off on average (13% of the gap). That passed our check. Against 9 measured levels in insulators, which are less surely assigned, HSE06 gave a value for 7, and was 0.54 eV off on average (8% of the insulator's calculated gap), mostly too low. That missed our marks, but beat predicting no change between like cases. Against 36 measured valence offsets at insulators, HSE06 was 0.73 eV off on average (36% of their size), mostly too low. That missed our marks, but beat predicting no change between like cases. HSE06's isotropic hyperfine couplings were a median of 22% from 9 measured ones. That missed our marks, but beat predicting no change between like cases. This stack's HSE06 barrier for holes from GaAs into amorphous Al₂O₃, as a mean over its interfaces, is 1.01 eV (36%) over the median of 3 laboratories' measurements, which span 0.7 eV. This stack's HSE06 barrier for electrons from the valence edge of GaAs into amorphous Al₂O₃, as a mean over its interfaces, is 1.87 eV (54%) under the median of 2 laboratories' measurements. A 4×4 k-mesh moved r²SCAN's formation energies of seven defects by up to 0.03 eV (about 1%) in a stack on Si that is 12 Å wide, and a Si vacancy's by 0.18 eV (about 5%) in one of 11 Å. The search for forms had one round unless the method says two, and it can miss a lower one, above all in a glass. After one round, a harder search put some charge over 0.1 eV lower in r²SCAN in 18 of 70 random defects, by 0.55 eV on average (19% of those formation energies) and up to 1.3. After two, a third round did so in 8 of 50 others, by 0.47 eV on average (23% of those formation energies) and up to 1.0. A state with fewer than two unpaired electrons had our DFT code's light search for lower electronic states, and its standard one lowered none of 180 such states. In 139 defects, VASP's r²SCAN levels on the same structures differed by 0.02 eV on average (0.8% of the first layer's HSE06 gap).", "notes": ["In charge +1 it lies 1.3 Å into the GaAs from interface 2, the lower As-terminated (001) face of GaAs under Al₂O₃.", "In charge −1 it lies 3.8 Å into the GaAs from interface 2, the lower As-terminated (001) face of GaAs under Al₂O₃.", "At a level outside the gap of GaAs, one of the two charges would in time give its carrier to those bands. It stays at the defect here, since this thin cell's gap is wider or its own atoms hold it."], "conventions": "Edges, levels and orbitals count from each functional's own valence edge of GaAs, where that layer comes nearest to the defect. A formation energy has the Fermi level there, and exchanges atoms with H₂ molecules. Atoms keep their numbers in the clean stack. The near atoms' places count from the defect's centre, with z across the layers. Each is at its periodic image nearest that, so a bond may cross the cell's edge. An IAO charge is an atom's charge in our DFT code's intrinsic atomic orbitals. A distortion includes any shift of whole layers against each other, which so small a cell can exaggerate.", "band_edges_eV": {"HSE06": {"GaAs": {"valence": 0.0, "conduction": 1.25}, "amorphous Al₂O₃": {"valence": -3.66, "conduction": 1.78}}, "HISS": {"GaAs": {"valence": 0.0, "conduction": 1.62}, "amorphous Al₂O₃": {"valence": -4.23, "conduction": 2.27}}, "TASK": {"GaAs": {"valence": 0.0, "conduction": 1.56}, "amorphous Al₂O₃": {"valence": -3.37, "conduction": 2.74}}, "r²SCAN": {"GaAs": {"valence": 0.0, "conduction": 0.85}, "amorphous Al₂O₃": {"valence": -3.06, "conduction": 1.31}}, "G₀W₀ from HSE06, in the bulk crystal, on HSE06's scale, with no like correction to the defect's levels": {"known_error": "G₀W₀'s edges aren't shown to be better than the hybrids'. It has no vertex terms or vibrations, its gap of Si is 1.41 eV, or 26% over the 1.12 measured at room temperature, and a start from r²SCAN made seven crystals' gaps 6 to 15% narrower.", "GaAs": {"valence": -0.58, "conduction": 0.91}}}, "lowest held charges as the Fermi level rises through the gap of GaAs": {"HSE06": ["+1", "−1"], "HISS": ["+1", "−1"], "TASK": ["+1", "−1"], "r²SCAN": ["+1", "−1"]}, "charge_transition_levels": [{"charges": "+1/0", "eV": {"HSE06": 2.14, "HISS": 2.52, "TASK": 2.15, "r²SCAN": 1.82}, "against GaAs": {"over the conduction edge": ["HSE06", "HISS", "TASK", "r²SCAN"]}, "in_HSE06": {"both_charges_can_be_the_lowest": false, "mass_weighted_distortion_angstrom_root_u": 11.9, "note": "The two charges differ in their bonds, so the distortion and any relaxation energy include that rebonding, which may have a barrier.", "from the edges of GaAs, eV": {"over_valence": 2.14, "under_conduction": -0.89}, "from the edges of amorphous Al₂O₃, eV": {"over_valence": 5.8, "under_conduction": -0.36}, "at the fixed atoms of charge 0": {"vertical_level_eV": 0.39, "relaxation_energy_eV": 1.75}, "eV in a cell of twice the area": 2.14}}, {"charges": "+1/−1", "eV": {"HSE06": 1.08, "HISS": 1.33, "TASK": 1.03, "r²SCAN": 0.84}, "against GaAs": {"in the gap": ["HSE06", "HISS", "TASK", "r²SCAN"]}, "in_HSE06": {"both_charges_can_be_the_lowest": true, "mass_weighted_distortion_angstrom_root_u": 12.1, "note": "The two charges differ in their bonds, so the distortion and any relaxation energy include that rebonding, which may have a barrier.", "from the edges of GaAs, eV": {"over_valence": 1.08, "under_conduction": 0.16}, "from the edges of amorphous Al₂O₃, eV": {"over_valence": 4.74, "under_conduction": 0.7}, "eV in a cell of twice the area": 1.08}}, {"charges": "0/−1", "eV": {"HSE06": 0.03, "HISS": 0.15, "TASK": -0.09, "r²SCAN": -0.14}, "against GaAs": {"in the gap": ["HSE06", "HISS"], "under the valence edge": ["TASK", "r²SCAN"]}, "in_HSE06": {"both_charges_can_be_the_lowest": false, "mass_weighted_distortion_angstrom_root_u": 8.6, "note": "The two charges differ in their bonds, so the distortion and any relaxation energy include that rebonding, which may have a barrier.", "from the edges of GaAs, eV": {"over_valence": 0.03, "under_conduction": 1.22}, "from the edges of amorphous Al₂O₃, eV": {"over_valence": 3.68, "under_conduction": 1.76}, "at the fixed atoms of charge 0": {"vertical_level_eV": 1.35, "relaxation_energy_eV": 1.32}, "eV in a cell of twice the area": 0.01}}], "U = E(q+1) + E(q−1) − 2E(q), in eV, by q": {"0": {"HSE06": -2.12, "HISS": -2.37, "TASK": -2.24, "r²SCAN": -1.97}}, "charge_states": [{"charge": "+1", "formation_energy_eV": {"HSE06": -0.24, "HISS": -0.49, "r²SCAN": 0.0}, "in_HSE06": {"net_spin_moment_mu_B": 0, "atoms": [{"atom": "H243", "bonds_angstrom": {"As2": 1.517}, "iao_charge": 0.03}], "new_bonds_angstrom": {"As2–H243": 1.52}, "largest_move_of_a_host_atom_angstrom": {"within 5 Å": 0.89, "beyond": 0.11}, "included_correction_for_periodic_images_eV": 0.05, "near_atoms_angstrom": {"H243": [-0.03, -0.46, -1.09], "As20": [-1.16, 1.22, 1.47], "As2": [-1.16, -1.46, -1.23], "Ga15": [0.49, 2.58, 0.2], "As21": [1.71, -1.61, 1.38], "Ga12": [-2.73, -0.17, 0.16], "Ga31": [0.25, -0.26, 2.87], "As7": [2.12, 1.71, -1.38], "Ga13": [0.09, -3.07, 0.27], "Ga16": [3.18, -0.31, -0.3], "Al185": [0.82, 1.33, -3.38], "O143": [0.37, -0.37, -3.79], "Al154": [-1.39, -0.72, -3.59], "As3": [-4.27, 0.95, -1.41], "O227": [-0.46, 2.54, -3.82], "As17": [-4.07, -1.76, 1.45], "Ga28": [-2.54, 2.53, 3.02]}}, "change of HSE06's formation energy in a cell of twice the area, eV": 0.04, "higher_forms_without_the_electronic_search": {"HSE06": [{"eV_higher": 0.13, "net_spin_moment_mu_B": 0, "new_bonds_angstrom": {"As7–H243": 1.52}}], "r²SCAN": [{"eV_higher": 0.14, "net_spin_moment_mu_B": 0, "new_bonds_angstrom": {"As7–H243": 1.52}}, {"eV_higher": 0.56, "net_spin_moment_mu_B": 0, "new_bonds_angstrom": {"As21–H243": 1.53}, "broken_bonds_angstrom": {"Ga16–As21": 3.6}}, {"eV_higher": 0.72, "net_spin_moment_mu_B": 0, "new_bonds_angstrom": {"As20–H243": 1.55}, "broken_bonds_angstrom": {"Ga12–As20": 3.56}}, {"eV_higher": 0.88, "net_spin_moment_mu_B": 0, "new_bonds_angstrom": {"As20–H243": 1.53, "Ga31–H243": 1.92}, "broken_bonds_angstrom": {"As20–Ga31": 3.41}}, {"eV_higher": 1.23, "net_spin_moment_mu_B": 0, "new_bonds_angstrom": {"As20–H243": 1.51}, "broken_bonds_angstrom": {"As20–Ga28": 3.47}}]}}, {"charge": "0", "formation_energy_eV": {"HSE06": 1.9, "HISS": 2.03, "r²SCAN": 1.82}, "in_HSE06": {"net_spin_moment_mu_B": 1, "atoms": [{"atom": "H243", "bonds_angstrom": {"As20": 1.563}, "iao_charge": -0.03}, {"atom": "Ga28", "bonds_angstrom": {"As19": 2.446, "As35": 2.457, "As36": 2.468}, "bond_angles_degrees": [106.0, 106.3, 110.6], "iao_charge": -0.01, "iao_charge_in_the_clean_stack": 0.08}, {"atom": "As20", "bonds_angstrom": {"H243": 1.563, "Ga15": 2.491, "Ga31": 2.502, "Ga12": 2.544}, "bond_angles_degrees": [82.2, 83.2, 85.4, 108.2, 115.4, 132.4], "iao_charge": -0.02, "iao_charge_in_the_clean_stack": -0.09}], "new_bonds_angstrom": {"As20–H243": 1.56}, "broken_bonds_angstrom": {"As20–Ga28": 3.01}, "largest_move_of_a_host_atom_angstrom": {"within 5 Å": 0.56, "beyond": 0.11}, "hirshfeld_spins": {"Ga28": 0.33, "As20": 0.09, "H243": 0.08, "As36": 0.06}, "hyperfine_couplings_MHz": [{"atom": "Ga28", "isotope": "Ga-69", "isotropic": 1749.6, "principal_values": [1671.8, 1672.3, 1904.7]}, {"atom": "As20", "isotope": "As-75", "isotropic": 224.9, "principal_values": [196.8, 237.9, 240.1]}, {"atom": "H243", "isotope": "H-1", "isotropic": 219.3, "principal_values": [218.4, 219.1, 220.5]}, {"atom": "As36", "isotope": "As-75", "isotropic": 102.7, "principal_values": [85.3, 89.1, 133.7]}], "localised_orbitals": [{"eV": 0.41, "spin": "up", "filling": 1.0, "share_on_the_near_atoms": 0.55, "largest_shares": {"Ga28": 0.29, "H243": 0.09, "As20": 0.07, "As36": 0.06}}], "included_correction_for_periodic_images_eV": 0.0, "near_atoms_angstrom": {"H243": [0.0, 0.0, 0.0], "As20": [-0.88, 0.89, 0.94], "As21": [1.73, -1.63, 1.3], "Ga15": [0.62, 2.68, 0.08], "Ga12": [-2.79, -0.41, -0.12], "Ga31": [0.31, -0.29, 2.81], "Ga13": [-0.01, -2.9, 0.05], "As2": [-1.78, -2.17, -1.49], "Ga16": [3.22, -0.28, -0.32], "As7": [2.27, 1.8, -1.47], "O143": [0.37, -0.39, -3.65], "Al185": [0.82, 1.33, -3.36], "Al154": [-1.39, -0.77, -3.46], "Ga28": [-2.49, 2.45, 2.95], "O227": [-0.46, 2.53, -3.79], "As3": [-4.35, 0.91, -1.48], "As17": [-4.09, -1.75, 1.46], "As19": [-3.91, 3.86, 1.55], "As35": [-4.01, 1.1, 4.33], "As36": [-1.17, 3.99, 4.36]}}, "change of HSE06's formation energy in a cell of twice the area, eV": 0.04, "higher_forms_without_the_electronic_search": {"HSE06": [{"eV_higher": 0.18, "net_spin_moment_mu_B": 1, "new_bonds_angstrom": {"Ga13–H243": 1.61}, "broken_bonds_angstrom": {"As5–Ga13": 3.08}}]}}, {"charge": "−1", "formation_energy_eV": {"HSE06": 1.92, "HISS": 2.18, "r²SCAN": 1.68}, "in_HSE06": {"net_spin_moment_mu_B": 0, "atoms": [{"atom": "H243", "bonds_angstrom": {"Ga13": 1.62}, "iao_charge": -0.16}, {"atom": "As5", "bonds_angstrom": {"H108": 1.542, "As4": 2.474, "Ga14": 2.505}, "bond_angles_degrees": [91.1, 94.0, 103.0], "iao_charge": 0.11, "iao_charge_in_the_clean_stack": 0.18}, {"atom": "Ga13", "bonds_angstrom": {"H243": 1.62, "As2": 2.448, "As21": 2.464, "As18": 2.493}, "bond_angles_degrees": [88.9, 91.6, 94.5, 106.9, 115.4, 137.4], "iao_charge": 0.08, "iao_charge_in_the_clean_stack": 0.09}], "new_bonds_angstrom": {"Ga13–H243": 1.62}, "broken_bonds_angstrom": {"As5–Ga13": 3.13}, "largest_move_of_a_host_atom_angstrom": {"within 5 Å": 0.65, "beyond": 0.48}, "included_correction_for_periodic_images_eV": 0.03, "near_atoms_angstrom": {"As20": [-1.15, 1.16, 1.31], "H243": [-1.21, -1.58, 1.43], "Ga13": [-0.35, -2.49, 0.41], "Ga15": [0.51, 2.59, 0.17], "As21": [1.78, -1.61, 1.29], "Ga12": [-2.72, -0.32, -0.06], "Ga31": [0.27, -0.28, 2.74], "As7": [2.17, 1.74, -1.41], "As2": [-1.82, -2.07, -1.5], "Ga16": [3.23, -0.3, -0.33], "Al185": [0.8, 1.32, -3.35], "O143": [0.35, -0.38, -3.7], "Al154": [-1.41, -0.75, -3.47], "Ga28": [-2.5, 2.48, 2.9], "O227": [-0.47, 2.53, -3.8], "As17": [-4.06, -1.76, 1.44], "As3": [-4.32, 0.95, -1.47], "As4": [-0.48, 4.56, -0.97], "As18": [-1.22, -4.52, 1.56], "As5": [1.15, -4.92, -0.88], "H108": [1.78, -5.26, -2.25], "Ga14": [3.09, 5.41, 0.33]}}, "change of HSE06's formation energy in a cell of twice the area, eV": 0.03, "higher_forms_without_the_electronic_search": {"r²SCAN": [{"eV_higher": 0.9, "net_spin_moment_mu_B": 0, "new_bonds_angstrom": {"As20–H243": 1.61}, "broken_bonds_angstrom": {"As20–Ga28": 2.84}}]}}], "agreement_of_the_functionals": {"formation_energies_of_one_sign": "3 of 3"}, "run_times": ["r²SCAN relaxation in our DFT code, 21 runs (242 to 243 atoms): 146 to 914 s each on 16 vCPUs (AMD EPYC, AMD EPYC 9755, Intel Xeon, Intel Xeon 6975P-C).", "search of the defect's forms with the learned potential PET-MAD, 2 runs (243 atoms): 264 to 313 s each on 16 vCPUs (AMD EPYC, Intel Xeon).", "r²SCAN single point with a search for lower states in our DFT code, 4 runs (242 to 243 atoms): 100 to 312 s each on 32 vCPUs (AMD EPYC, Intel Xeon).", "r²SCAN rough single points on the proposed forms in our DFT code, 6 runs (243 atoms): 150 to 347 s each on 16 vCPUs (AMD EPYC, Intel Xeon, Intel Xeon 6975P-C).", "relaxations with a learned potential, and not DFT, 6 runs (243 atoms): 7 to 16 s each on one shared H100.", "HSE06 relaxation in our DFT code, 2 runs (242 to 484 atoms): 32 to 51 s each on one H200.", "HSE06 single point with a search for lower states in our DFT code (242 atoms): 48 s on one H200.", "HSE06 relaxation in our DFT code, 5 runs (243 atoms): 317 to 1,087 s each on 32 vCPUs (AMD EPYC, Intel Xeon).", "HSE06 single point with a search for lower states in our DFT code, 5 runs (243 atoms): 824 to 1,605 s each on 32 vCPUs (AMD EPYC, Intel Xeon).", "HISS single point with a search for lower states in our DFT code, 3 runs (243 atoms): 1,028 to 1,357 s each on 32 vCPUs (AMD EPYC, Intel Xeon).", "HISS single point with a search for lower states in our DFT code (242 atoms): 74 s on one H200.", "TASK single point with a search for lower states in our DFT code, 4 runs (242 to 243 atoms): 99 to 644 s each on 32 vCPUs (AMD EPYC, Intel Xeon).", "HSE06 relaxation in our DFT code, 3 runs (485 atoms): 55 to 106 s each on one H100."]}